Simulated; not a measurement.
{"series": "Guests making the same hops into vacancies of amorphous NbN, in which only the guest changes", "guest": "Pd", "host": "amorphous NbN", "what": "One Pd atom on a site of Nb, hopping into a vacancy of that site's element beside it. A real glass needn't diffuse by vacancies, which can close up, above all when it's warm.", "method": "Plane-wave PAW DFT in our DFT code, in neutral cells at the host's own lattice, with a Gaussian smearing of 0.1 eV and no vibrational terms. r²SCAN relaxed the atoms to about 0.025 eV/Å, and ran climbing-image elastic bands to 0.06, at the one k-point (¼, ¼, ¼) and without the program's default test that a top has only one unstable direction. Its energies are single points with a search for lower electronic states, on a shifted 2×2×2 mesh, with a smooth cutoff centred on 510 eV, and are extrapolated to no smearing. PBEsol and RPBE have the same structures, scaled to the host's volume in that functional, with no relaxation or search of their own, so a very low barrier can come out negative. They start from r²SCAN's state, or for a foreign guest from V to Ni afresh, with a moment on it.", "search": "The learned potential PET-MAD-S 1.6 tried 24 random vacancies, each with up to three of its nearest like atoms. 23 stayed open at both ends of a hop with a barrier, and each took its easiest such hop. r²SCAN ran 12 of them for the host's own atom, and these are among those that it confirmed. So they aren't a fair sample of all its sites, and probably favour that atom over a guest. A guest starts from that atom's band. The potential also relaxed three bowed paths for it, and r²SCAN ran the lowest that went another way, if that was about as low. Other neighbours' hops, and the vacancy's way back round the guest, weren't tried.", "definitions": "The substitution energy is that of exchanging a host atom for the guest, with both elements as reservoirs. It and the binding count from any lower state to which the host relaxed once its atom was put back (host_settled_by_eV). A vacancy's formation energy is against its own element too. The binding is positive where the guest makes the vacancy cheaper to form. The barrier is the path's top over its start. The activation over the host's own atom is the guest's barrier, less that atom's on the same hop and less the binding. An element's reference is its crystal, relaxed in each functional: face-centred cubic Pd (μB an atom: 0.4 in r²SCAN, 0.2 in PBEsol, 0.4 in RPBE, though the real metal is no magnet); body-centred cubic Nb. A rate is (kT/h) exp(−barrier/kT), with that prefactor assumed, for a guest that is already at the start. It ignores the hop back, and so is no rate of diffusion. Neighbours lie within 0.45 Å of the sum of the two covalent radii. Charges and volumes are Bader's, and are null where the program warned of unstable basins at or beside the guest, and for Be, whose charges proved erratic. Moments are Hirshfeld's, and in a host that is otherwise no magnet a small one on the cell alone may be an artefact. atoms_near lists those within 3.6 Å of the guest, by their x, y and z from it in Å. band is at the one k-point, and gives each image's distance of the guest from its start in Å, and its energy in eV. Of the other bands, an unfinished one was usually stopped as too high, so its top is no saddle, and one to no well ends under 0.05 eV below its top. band's_warnings are the program's own codes. estimated_change_at_a_relaxed_volume_eV comes from the pressures and the bulk modulus, and isn't included in any value.", "lab_check": "This sort of host hasn't been checked. In metallic glasses, changes between guests in the main method's mean activation over the host's own atom missed those in measured activation energies of diffusion by 105% of their size.", "known_errors": "Sites differ, and one guest's barriers in one host scatter by a median 60% of their mean. A missed path leaves a barrier too high. Twice as many bowed paths from another seed moved 48 barriers by a mean of 0.000 eV (0.0% of their mean size). Going from the one k-point to the mesh moved 1309 barriers of voids and vacancies by a mean of 0.05 eV (5% of their mean size), and a 3×3×3 mesh then moved 16 voids' barriers by a mean of 0.02 eV (1% of their mean size). VASP's r²SCAN, on the same structures, differed from 23 barriers by a mean of 0.005 eV (0.5% of their mean size). The test of a top's order left 13 voids' barriers unchanged, 12 of them in metallic glasses. Three more, in trial cells of nitrides, gave no comparison, as the repeat found a lower start. No larger cell was tried.", "the_host": {"cells": "3 periodic cells with no surface, chosen from four or five for a low energy and no strong Bragg peak, though so small a cell can be partly ordered or demixed. Learned potentials quenched them from the melt (NEP89, under 1 GPa, at about 100 K/ps; PET-MAD-S 1.6 at about 200 K/ps), with springs to keep hot anions from pairing. The learned PET-MAD-S 1.6 annealed each briefly and kept whichever of 500 or more local disturbances, swaps of unlike atoms among them, lowered it, and r²SCAN relaxed it to about zero stress. Such a glass can still settle further, and a deposited film can be more porous, less pure or crystalline.", "atoms_in_a_cell": {"N": 56, "Nb": 56}, "in_r²SCAN_without_spin": {"density_g_cm3": 7.47, "one_cell's_rough_bulk_modulus_GPa": 240, "states_at_the_Fermi_level_per_eV_and_atom": 0.36, "mean_Bader_charges_e": {"N": -1.64, "Nb": 1.64}}}, "over_the_hops": {"on_Nb_sites": {"substitution_energy_eV": {"count": 4, "mean": {"r²SCAN": 2.33, "PBEsol": 2.54, "RPBE": 2.15}, "r²SCAN's_range": [1.41, 3.7], "r²SCAN's_standard_error": 0.49, "methods'_agreement_beyond_0.05_eV": {"on_each_member's_sign": {"agree": 4, "disagree": 0}, "on_each_pair's_order": {"agree": 6, "disagree": 0}}}, "binding_to_the_vacancy_eV": {"count": 3, "mean": {"r²SCAN": -0.31, "PBEsol": -0.27, "RPBE": -0.27}, "r²SCAN's_range": [-0.7, -0.04], "r²SCAN's_standard_error": 0.2, "methods'_agreement_beyond_0.05_eV": {"on_each_member's_sign": {"agree": 2, "disagree": 0, "too_close_to_tell": 1}, "on_each_pair's_order": {"agree": 3, "disagree": 0}}}, "barrier_eV": {"count": 2, "mean": {"r²SCAN": 0.1, "PBEsol": 0.08, "RPBE": 0.1}, "r²SCAN's_range": [0.06, 0.15], "r²SCAN's_standard_error": 0.04, "methods'_agreement_beyond_0.05_eV": {"on_each_member's_sign": {"agree": 2, "disagree": 0}, "on_each_pair's_order": {"agree": 0, "disagree": 0, "too_close_to_tell": 1}}}, "activation_over_the_host's_own_atom_eV": {"count": 1, "mean": {"r²SCAN": 0.29, "PBEsol": 0.0, "RPBE": 0.22}, "methods'_agreement_beyond_0.05_eV": {"on_each_member's_sign": {"agree": 0, "disagree": 0, "too_close_to_tell": 1}}}}}, "hops": [{"hop": 1, "cell": 1, "between_sites_of": "Nb", "no_binding": "The guest's places with and without the vacancy are 1.4 Å apart, so the difference between two sites might count as binding.", "doubts": ["At the start, the guest lies over 1 Å from its place in the hop of the host's own atom.", "Some of these results are doubtful; see the notes after them."], "barrier_eV": {"r²SCAN": 0.15, "PBEsol": 0.06, "RPBE": 0.13}, "end_over_start_eV": {"r²SCAN": 0.1, "PBEsol": 0.04, "RPBE": 0.03}, "substitution_energy_eV": {"r²SCAN": 3.7, "PBEsol": 3.78, "RPBE": 3.47}, "barrier_of_the_host's_own_atom_eV": {"r²SCAN": 2.01, "PBEsol": 2.09, "RPBE": 2.08}, "vacancy's_formation_energy_with_no_guest_eV": {"r²SCAN": 2.14, "PBEsol": 2.45, "RPBE": 1.7}, "log10_of_the_hop's_rate_per_s": {"100 °C": {"r²SCAN": 10.9, "PBEsol": 12.0, "RPBE": 11.1, "spread": 1.1}, "400 °C": {"r²SCAN": 12.1, "PBEsol": 12.7, "RPBE": 12.2, "spread": 0.6}}, "in_r²SCAN": {"with_no_vacancy": {"distance_from_the_site_Å": 0.3, "neighbours": {"N": {"count": 4, "shortest_Å": 2.17, "mean_Å": 2.31}, "Nb": {"count": 10, "shortest_Å": 2.7, "mean_Å": 3.04}}, "charge_e": 0.03, "volume_Å³": 15.2, "moment_μB": 0.0}, "at_the_start": {"neighbours": {"N": {"count": 2, "shortest_Å": 2.01, "mean_Å": 2.03}, "Nb": {"count": 6, "shortest_Å": 2.65, "mean_Å": 3.07}}, "charge_e": 0.15, "volume_Å³": 18.2, "moment_μB": 0.0, "atoms_near": "N 0.04 1.34 1.49; N -0.30 -1.77 -1.00; Nb 1.60 -2.11 -0.07; N -2.03 -0.65 1.77; Nb -1.27 -2.36 0.85; Nb 0.14 -0.65 -2.89; N 1.63 0.72 -2.43; N -1.52 2.53 -0.88; N -1.91 0.03 -2.42; N 3.04 -0.68 -0.21; Nb -0.07 3.19 0.54; N 1.44 2.85 -0.83; Nb -1.60 1.23 2.70; Nb -0.10 2.25 -2.51; N 0.53 -2.97 1.52; Nb -2.35 -2.00 -1.77"}, "at_the_top": {"neighbours": {"N": {"count": 3, "shortest_Å": 2.05, "mean_Å": 2.27}, "Nb": {"count": 5, "shortest_Å": 2.67, "mean_Å": 2.98}}, "charge_e": 0.22, "volume_Å³": 17.2, "moment_μB": 0.0, "atoms_near": "N -0.57 0.93 1.74; N -0.92 -2.08 -0.66; N 1.04 0.36 -2.11; Nb 0.96 -2.48 0.19; N 2.45 -1.07 0.05; N 0.87 2.53 -0.56; Nb -0.48 -0.99 -2.61; Nb -0.66 1.90 -2.24; Nb -0.69 2.82 0.82; N -2.11 2.17 -0.62; N 2.54 1.16 1.64; N -2.51 -0.34 -2.18; N -2.54 -1.02 1.98; Nb 2.46 -0.83 2.20; Nb -1.88 -2.76 1.12; Nb 0.90 1.60 3.01"}, "moving_most_across_the_top": "the guest", "at_the_end": {"neighbours": {"N": {"count": 3, "shortest_Å": 2.02, "mean_Å": 2.22}, "Nb": {"count": 8, "shortest_Å": 2.63, "mean_Å": 3.12}}, "charge_e": 0.19, "volume_Å³": 16.7, "moment_μB": 0.0}, "jump_Å": 1.24, "neighbours_left_behind": 3, "other_atoms_that_moved_over_1_Å": [], "band": [[0.0, 0.0], [0.2, 0.05], [0.7, 0.21], [1.0, 0.17], [1.1, 0.16], [1.2, 0.14], [1.2, 0.13]], "other_bands'_tops_eV": ["0.21"], "moved_with_spin": false, "rise_in_the_cell's_pressure_from_start_to_top_GPa": -0.42, "estimated_change_at_a_relaxed_volume_eV": {"barrier": -0.01}}, "notes_on_the_results": {"doubts": ["The end lies under 0.05 eV below the top, on the band or in the single points, so the guest may fall straight back."]}}, {"hop": 2, "cell": 1, "between_sites_of": "Nb", "no_barrier": "From both sites the guest relaxed to within 1 Å of one place, so it makes no hop between them.", "substitution_energy_eV": {"r²SCAN": 2.16, "PBEsol": 2.37, "RPBE": 2.01}, "binding_to_the_vacancy_eV": {"r²SCAN": -0.18, "PBEsol": -0.23, "RPBE": -0.15}, "barrier_of_the_host's_own_atom_eV": {"r²SCAN": 0.76, "PBEsol": 0.9, "RPBE": 0.91}, "vacancy's_formation_energy_with_no_guest_eV": {"r²SCAN": 1.62, "PBEsol": 2.1, "RPBE": 1.29}, "in_r²SCAN": {"with_no_vacancy": {"distance_from_the_site_Å": 0.4, "neighbours": {"N": {"count": 3, "shortest_Å": 2.03, "mean_Å": 2.22}, "Nb": {"count": 10, "shortest_Å": 2.65, "mean_Å": 3.01}}, "charge_e": -0.07, "volume_Å³": 15.9, "moment_μB": 0.0}, "at_the_start": {"neighbours": {"N": {"count": 3, "shortest_Å": 2.03, "mean_Å": 2.19}, "Nb": {"count": 9, "shortest_Å": 2.76, "mean_Å": 3.04}}, "charge_e": 0.04, "volume_Å³": 16.4, "moment_μB": 0.0, "atoms_near": "N -1.75 -0.14 1.02; N -0.90 0.08 -2.00; N 2.25 0.29 0.61; Nb 1.38 -0.63 2.31; N 1.14 2.43 -0.84; N 1.88 -0.28 -2.08; Nb -1.11 1.33 2.27; Nb 2.38 -1.58 -0.38; N 1.06 -2.41 1.28; Nb -2.51 -1.33 -0.77; Nb 1.60 2.25 1.31; Nb 0.22 -1.66 -2.57; Nb 0.49 1.55 -2.63; Nb -1.29 -1.66 2.42; N -1.31 2.85 0.74; Nb 3.03 1.32 -1.04; N 0.90 1.32 3.17"}}}, {"hop": 3, "cell": 2, "between_sites_of": "Nb", "no_barrier": "From both sites the guest relaxed to within 1 Å of one place, so it makes no hop between them.", "substitution_energy_eV": {"r²SCAN": 2.04, "PBEsol": 2.19, "RPBE": 1.81}, "binding_to_the_vacancy_eV": {"r²SCAN": -0.04, "PBEsol": -0.12, "RPBE": 0.0}, "barrier_of_the_host's_own_atom_eV": {"r²SCAN": 2.43, "PBEsol": 2.58, "RPBE": 2.27}, "vacancy's_formation_energy_with_no_guest_eV": {"r²SCAN": 0.37, "PBEsol": 0.47, "RPBE": -0.12}, "in_r²SCAN": {"with_no_vacancy": {"distance_from_the_site_Å": 0.8, "neighbours": {"N": {"count": 3, "shortest_Å": 2.1, "mean_Å": 2.16}, "Nb": {"count": 6, "shortest_Å": 2.65, "mean_Å": 2.92}}, "charge_e": 0.08, "volume_Å³": 16.4, "moment_μB": 0.0}, "at_the_start": {"neighbours": {"N": {"count": 3, "shortest_Å": 2.06, "mean_Å": 2.24}, "Nb": {"count": 6, "shortest_Å": 2.72, "mean_Å": 2.98}}, "charge_e": 0.12, "volume_Å³": 17.9, "moment_μB": 0.0, "atoms_near": "N 1.67 1.18 -0.22; N -1.81 -1.06 -0.19; N 0.86 -2.34 0.50; N -1.39 1.08 2.07; Nb 0.89 1.05 -2.34; Nb -1.89 0.11 -1.99; Nb -0.60 -2.58 -0.85; Nb -2.77 0.66 0.73; N 1.56 0.09 2.64; N -2.34 1.89 -1.06; Nb 3.21 -0.20 -0.52; N -0.29 -0.60 -3.29; Nb 2.49 1.69 1.61; N -1.02 -1.94 2.71; N 2.42 -0.52 -2.49; Nb 2.49 -1.73 1.93"}}}, {"hop": 4, "cell": 3, "between_sites_of": "Nb", "barrier_eV": {"r²SCAN": 0.06, "PBEsol": 0.1, "RPBE": 0.07}, "end_over_start_eV": {"r²SCAN": -0.6, "PBEsol": -0.63, "RPBE": -0.63}, "substitution_energy_eV": {"r²SCAN": 1.41, "PBEsol": 1.83, "RPBE": 1.34}, "binding_to_the_vacancy_eV": {"r²SCAN": -0.7, "PBEsol": -0.47, "RPBE": -0.66}, "activation_over_the_host's_own_atom_eV": {"r²SCAN": 0.29, "PBEsol": 0.0, "RPBE": 0.22}, "barrier_of_the_host's_own_atom_eV": {"r²SCAN": 0.47, "PBEsol": 0.57, "RPBE": 0.51}, "vacancy's_formation_energy_with_no_guest_eV": {"r²SCAN": 1.53, "PBEsol": 1.88, "RPBE": 1.11}, "log10_of_the_hop's_rate_per_s": {"100 °C": {"r²SCAN": 12.1, "PBEsol": 11.5, "RPBE": 12.0, "spread": 0.6}, "400 °C": {"r²SCAN": 12.7, "PBEsol": 12.4, "RPBE": 12.6, "spread": 0.3}}, "in_r²SCAN": {"with_no_vacancy": {"distance_from_the_site_Å": 0.5, "neighbours": {"N": {"count": 2, "shortest_Å": 2.22, "mean_Å": 2.23}, "Nb": {"count": 7, "shortest_Å": 2.63, "mean_Å": 2.85}}, "charge_e": -0.44, "volume_Å³": 18.7, "moment_μB": 0.0}, "at_the_start": {"neighbours": {"N": {"count": 3, "shortest_Å": 2.1, "mean_Å": 2.17}, "Nb": {"count": 6, "shortest_Å": 2.65, "mean_Å": 2.89}}, "charge_e": 0.03, "volume_Å³": 17.7, "moment_μB": 0.0, "atoms_near": "N 0.95 0.63 -1.77; N 1.54 -0.69 1.39; N -1.26 -1.10 1.47; Nb -0.06 -0.96 -2.47; N -2.01 1.90 -0.19; Nb -2.63 0.36 1.02; N -0.30 2.06 1.94; Nb -0.96 1.84 -2.00; Nb 0.44 -2.41 1.68; Nb 1.11 0.73 2.66; Nb -2.19 -2.06 -0.31; N 1.22 -2.65 -2.02"}, "at_the_top": {"neighbours": {"N": {"count": 3, "shortest_Å": 2.07, "mean_Å": 2.24}, "Nb": {"count": 5, "shortest_Å": 2.71, "mean_Å": 2.95}}, "charge_e": 0.07, "volume_Å³": 17.9, "moment_μB": 0.0, "atoms_near": "N 0.83 0.06 -1.89; N 1.22 -1.19 1.36; N -0.58 1.48 1.90; Nb -1.22 1.38 -1.99; N -2.34 1.42 -0.17; N -1.62 -1.66 1.57; Nb -0.36 -1.44 -2.39; Nb 0.83 0.20 2.69; Nb -2.85 -0.12 1.06; N 1.95 2.36 0.83; Nb 0.12 -2.86 1.72; Nb -2.47 -2.53 -0.26"}, "moving_most_across_the_top": "the guest", "at_the_end": {"neighbours": {"N": {"count": 3, "shortest_Å": 2.13, "mean_Å": 2.37}, "Nb": {"count": 6, "shortest_Å": 2.62, "mean_Å": 3.0}}, "charge_e": -0.2, "volume_Å³": 18.9, "moment_μB": 0.0}, "jump_Å": 2.6, "neighbours_left_behind": 6, "other_atoms_that_moved_over_1_Å": [], "band": [[0.0, 0.0], [0.1, 0.01], [0.6, 0.13], [1.1, -0.09], [1.5, -0.43], [2.2, -0.8], [2.3, -0.71], [2.4, -0.64], [2.6, -0.54]], "band's_warnings": ["neb_end_point"], "other_bands'_tops_eV": ["0.13"], "moved_with_spin": false, "rise_in_the_cell's_pressure_from_start_to_top_GPa": -0.02, "estimated_change_at_a_relaxed_volume_eV": {"barrier": 0.0}}}], "run_times": ["r²SCAN relaxations and elastic bands in our DFT code, for a hop into a vacancy, 3 runs (111 atoms): 34 to 56 s each on one H200.", "searches for lower electronic states, and single points in r²SCAN, PBEsol and RPBE, in our DFT code, 7 runs (111 to 112 atoms): 28 to 86 s each on one H200.", "a search for paths on the learned potential PET-MAD-S 1.6, 4 runs (111 atoms): 49 to 548 s each on 4 vCPUs (Intel Xeon).", "r²SCAN relaxations and elastic bands in our DFT code, for a hop into a vacancy, 5 runs (111 atoms): 16 to 50 s each on one H100.", "searches for lower electronic states, and single points in r²SCAN, PBEsol and RPBE, in our DFT code, 8 runs (111 to 112 atoms): 30 to 83 s each on one H100.", "r²SCAN relaxations in our DFT code, of a guest on the host's site, 4 runs (112 atoms): 145 to 208 s each on 8 vCPUs (AMD EPYC).", "r²SCAN relaxation of an element's crystal in our DFT code, 2 runs (1 atoms): 9 s each on 8 vCPUs (AMD EPYC).", "PBEsol relaxation of an element's crystal in our DFT code, 2 runs (1 atoms): 7 to 9 s each on 8 vCPUs (AMD EPYC).", "RPBE relaxation of an element's crystal in our DFT code, 2 runs (1 atoms): 6 to 8 s each on 8 vCPUs (AMD EPYC)."]}